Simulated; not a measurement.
{"formula": "Bi2Te3", "space_group": "R-3m", "property": "a dopant's or impurity's charge states, levels and formation energy", "of": {"defect": "Zn on Bi's site"}, "series": ["Guests on Bi's site in Bi2Te3 (R-3m)", "Zn on Bi's site in different crystals"], "results": {"r²SCAN+rVV10": {"method": {"name": "r²SCAN+rVV10 supercell at one k-point, searched from several starting structures in PBEsol, corrected for its size, and set against HSE06's band edges, with the energies of the states that are stable or nearly so from a larger supercell of 95 atoms at four k-points", "program": "VASP 6.6.1 for the supercells and the alignment of the band edges, and our DFT code for the host's permittivities, gap in HSE06 and competing phases, with our own scripts for the search, the relaxations and the size correction", "known_error": "As it's run here, 23 levels of single acceptors were 0.20 eV from measured ones on average, or 48% of their mean depth, and mostly too deep. It gave no value for 1 more, which may be the harder ones. For impurities of all sorts it missed our pass mark in Ge, since it lacked over a fifth of the levels and it often mistook the change from one guest to another: 29 levels were 24% of the gap off on average, and mostly too high. The tests of the method as it's run here weren't blind: the calculation, and our rules for which values count, were refined after results on those cases had been seen, though nothing was fitted to them. With earlier builds and no larger supercell, a blind test missed our pass mark on 15 acceptors, whose depths were 0.20 eV from measured ones on average (75% of the mean depth), and mostly too large. Formation energies were checked only for 8 interstitial 3d metals in Si, and were 0.43 eV (16%) from measured ones on average, and mostly too low.", "formation_energies": "They are VASP's, all lowered by 0.01 eV, which is our DFT code's difference from it on single points at a charge of −1, each with its own elements. That is because VASP's PAW files here are lighter."}, "values": {"host_band_gap_in_HSE06_eV": 0.84, "stable_charges": [0, -1], "transition_levels": [{"charges": "0/-1", "rests_on": "a hydrogen-like model with r²SCAN's band mass", "above_valence_band_eV": 0.0, "below_conduction_band_eV": 0.84, "kind": "shallow acceptor"}], "formation_energy_with_fermi_level_at_valence_band_top_eV": {"0": 0.99, "-1": 0.99}, "formation_energy_with_fermi_level_in_mid_gap_eV": 0.56, "growth_for_these_energies": {"favours_the_defect": "most", "chemical_potentials_from_elements_at_0_K_eV": {"Zn": -1.07, "Bi": -0.67}, "in_equilibrium_with": ["elemental Te", "solid ZnTe from the Materials Project"]}}, "bader_charges": {"method": "Bader's partition of r²SCAN+rVV10's density in our DFT code, on VASP's structures and spins, in units of e. They are usually much smaller than formal charges.", "by_the_cell's_charge": {"−1": {"guest": 0.56, "atom_that_it_replaces": 0.74, "nearest_neighbours": [{"element": "Te", "count": 3, "mean_charge": -0.47, "in_the_perfect_crystal": -0.42}]}}}, "second_code": {"method": "Our DFT code repeated the stable states in r²SCAN+rVV10 as single points on VASP's structures and spins, with its own PAW files and its own energies of the elements. It then searched each for a lower electronic state, with the spin free and the atoms held. The structures, the band edges, any change in a larger supercell and any hydrogen-like estimate are taken from the first calculation, so those aren't checked.", "formation_energy_from_the_elements_in_mid_gap": {"VASP_eV": 0.18, "dft_eV": 0.17, "difference_as_percent": -4.5}, "search_by_charge": {"−1": "It found no state more than 0.05 eV lower."}}}, "HSE06": {"method": {"name": "HSE06 supercell at one k-point, with the atoms relaxed from where r²SCAN+rVV10 left them after a search in PBEsol, and corrected for its size, with r²SCAN+rVV10's changes of energy in a larger supercell of 95 atoms at four k-points", "program": "Our DFT code, after the semilocal runs in VASP 6.6.1, with our own scripts for the search, the relaxations and the size correction", "known_error": "As it's run here, 22 levels of single acceptors were 0.12 eV from measured ones on average, or 29% of their mean depth. It gave no value for 2 more, which may be the harder ones. For impurities of all sorts it missed our pass mark in Ge, since it lacked over a fifth of the levels and it often mistook the change from one guest to another: 30 levels were 24% of the gap off on average, and mostly too high. The tests of the method as it's run here weren't blind: the calculation, and our rules for which values count, were refined after results on those cases had been seen, though nothing was fitted to them."}, "values": {"host_band_gap_eV": 0.86, "stable_charges": [0, -1], "transition_levels": [{"charges": "0/-1", "rests_on": "a hydrogen-like model with r²SCAN's band mass", "above_valence_band_eV": 0.0, "below_conduction_band_eV": 0.86, "kind": "shallow acceptor"}]}}, "DD-RSH-CAM": {"method": {"name": "DD-RSH-CAM supercell at one k-point, with the atoms relaxed from where r²SCAN+rVV10 left them after a search in PBEsol, and corrected for its size, with r²SCAN+rVV10's changes of energy in a larger supercell of 95 atoms at four k-points", "program": "Our DFT code, after the semilocal runs in VASP 6.6.1, with our own scripts for the search, the relaxations and the size correction", "known_error": "As it's run here, 20 levels of single acceptors were 0.53 eV from measured ones on average, or 122% of their mean depth, and mostly too deep. We count that as a miss. It gave no value for 4 more, which may be the harder ones. For impurities of all sorts it missed our pass mark in Ge, since it lacked over a fifth of the levels and it often mistook the change from one guest to another: 30 levels were 23% of the gap off on average, and mostly too high. The tests of the method as it's run here weren't blind: the calculation, and our rules for which values count, were refined after results on those cases had been seen, though nothing was fitted to them."}, "values": {"host_band_gap_eV": 0.7, "stable_charges": [0, -1], "transition_levels": [{"charges": "0/-1", "rests_on": "a hydrogen-like model with r²SCAN's band mass", "above_valence_band_eV": 0.0, "below_conduction_band_eV": 0.7, "kind": "shallow acceptor"}]}}}, "formation_energy_from_the_elements_in_mid_gap": {"about": "The guest comes from its element at 0 K, and any atom that it replaces returns to its own, so no compound limits their chemical potentials. The Fermi level is in the middle of HSE06's gap, and each method has its own lowest charge there. The elements have r²SCAN's structures and magnetic orders in each method, but for weak moments and moves worth under 0.05 eV, and any change that r²SCAN found in a larger supercell is added in each. Unless it's noted otherwise, the r²SCAN and rev-vdW-DF2 values are VASP's, shifted by our DFT code's difference from it on single points in r²SCAN. The HSE06 value comes from the same code and supercells as its levels, with no dispersion forces. The rev-vdW-DF2 value comes from single points in VASP on r²SCAN's structures and spins, at each charge within 0.5 eV of the lowest in r²SCAN. HSE06's and rev-vdW-DF2's formation energies haven't been checked against measurements.", "r²SCAN+rVV10": {"program": "VASP, shifted towards our DFT code", "charge": -1, "energy_eV": 0.17}, "HSE06": {"program": "our DFT code", "charge": -1, "energy_eV": -0.07, "by_charge_with_fermi_level_at_valence_band_top_eV": {"−1": 0.36}}, "rev-vdW-DF2": {"program": "VASP, shifted towards our DFT code", "charge": -1, "energy_eV": 0.29}, "agreement": {"on_the_sign": "too near zero to tell", "spread_eV": 0.36, "spread_as_percent_of_the_mean_size": 204}}, "explaining_quantities": {"about": "These are for the first supercell, and the charges that came out stable, except those whose energy is only an estimate. Each functional relaxes from the last one's structure, and stops once it's predicted to gain under 8 meV more (16 in r²SCAN, after its first step), so distances may be a few hundredths of an Å off its own minimum, or still the last one's. One k-point can split bonds that should be equal, by as much as 6% for a soft centre in a narrow gap, and so a splitting of that size doesn't show a real distortion. A guest's move off its site may be false too. Orbitals are Kohn–Sham ones at the supercell's one k-point, which misses the band edges, and count from that functional's own valence-band top with no correction for the cell's charge, so they aren't transition levels. The nearest atoms needn't all be bonded.", "host_band_edges_on_r²SCAN+rVV10's_structure_with_the_mean_potentials_aligned": {"r²SCAN+rVV10": {"valence_band_top_eV": 0.0, "conduction_band_bottom_eV": 0.66}, "HSE06": {"valence_band_top_eV": -0.18, "conduction_band_bottom_eV": 0.66}}, "host_static_permittivity_in_r²SCAN_principal_values": [23.5, 102.9, 102.9], "r²SCAN+rVV10": {"moments_and_shares": "within VASP's atomic spheres", "nearest_atoms_of_the_replaced_atom_Å": {"Te": [3.05, 3.08, 3.11, 3.25, 3.27, 3.28]}, "by_charge": {"-1": {"nearest_atoms_Å": {"Te": [2.6, 2.61, 2.61, 4.03, 4.14, 4.15]}, "guest_off_its_site_Å": 1.21, "largest_move_of_a_host_atom_Å": 0.17, "the_cell's_moment_μB": 0, "highest_filled_orbital": {"eV": -0.31, "percent_on_the_guest": 0}, "lowest_empty_orbital": {"eV": 1.18, "percent_on_the_guest": 1}}}}, "HSE06": {"moments_and_shares": "Hirshfeld's and Voronoi's, in our DFT code", "nearest_atoms_of_the_replaced_atom_Å": {"Te": [3.05, 3.07, 3.09, 3.25, 3.27, 3.27]}, "by_charge": {"-1": {"nearest_atoms_Å": {"Te": [2.61, 2.62, 2.62, 4.05, 4.14, 4.16]}, "guest_off_its_site_Å": 1.19, "largest_move_of_a_host_atom_Å": 0.15, "the_cell's_moment_μB": 0, "highest_filled_orbital": {"eV": -0.3, "percent_on_the_guest": 1}, "lowest_empty_orbital": {"eV": 1.46, "percent_on_the_guest": 1}}}}, "DD-RSH-CAM": {"moments_and_shares": "Hirshfeld's and Voronoi's, in our DFT code", "nearest_atoms_of_the_replaced_atom_Å": {"Te": [3.05, 3.08, 3.11, 3.25, 3.27, 3.28]}, "by_charge": {"-1": {"nearest_atoms_Å": {"Te": [2.64, 2.64, 2.64, 4.03, 4.14, 4.15]}, "guest_off_its_site_Å": 1.18, "largest_move_of_a_host_atom_Å": 0.16, "the_cell's_moment_μB": 0, "highest_filled_orbital": {"eV": -0.33, "percent_on_the_guest": 1}, "lowest_empty_orbital": {"eV": 1.28, "percent_on_the_guest": 1}}}}}, "structure": {"host": {"relaxed_in": "r²SCAN+rVV10", "relaxed_by": "our DFT code", "cell": {"a": 4.395, "c": 31.38}, "sites": [["Bi", "6c", 0, 0, 0.3984], ["Te", "3a", 0, 0, 0], ["Te", "6c", 0, 0, 0.2137]], "starting_structure": "a measured one from the Crystallography Open Database"}, "defect_in_r²SCAN+rVV10": {"supercell_vectors_Å": [[-10.987, 3.806, 0.0], [-2.197, 6.344, -10.46], [-2.197, -8.881, -10.46]], "the_16_nearest_atoms_from_the_guest_by_charge_Å": {"-1": [["Te", 2.21, -1.28, 0.53], ["Te", -0.01, 2.55, 0.56], ["Te", -2.23, -1.26, 0.49], ["Te", -0.02, -2.39, -3.24], ["Te", 2.17, 1.34, -3.26], ["Te", -2.16, 1.33, -3.28], ["Te", 0.02, -2.43, 3.39], ["Te", -2.2, 1.37, 3.41], ["Te", 2.21, 1.39, 3.41], ["Bi", -2.17, -3.75, -1.26], ["Bi", 2.18, -3.76, -1.24], ["Bi", 4.36, 0.06, -1.24], ["Bi", -4.35, 0.07, -1.27], ["Bi", 2.18, 3.79, -1.24], ["Bi", -2.2, 3.8, -1.21], ["Te", -0.02, -5.06, 0.53]]}}}, "notes": {"on all the methods": ["Charges from +1 to −1 were calculated, in a supercell of 50 atoms whose images lie 11.6 Å apart. There, at one mean-value k-point, away from Γ, VASP relaxed 48 defect structures with PBEsol, and then, with r²SCAN+rVV10, the best at each charge that the defect held. A relaxation stops, often at its first step in the second functional, once it is predicted to gain under 4 meV more in the first or 8 meV in the second (16 after its first step), and that gain is counted. One that runs out of steps may have up to 50 meV left. The size correction (after Kumagai and Oba) uses a static permittivity of 23 to 103 by axis. Of the structures in PBEsol, 24 began from random distortions, at charges of +1 and −1, and ten of these came to no usable end. Where PBEsol left other forms near the best there, the lowest few were relaxed in r²SCAN+rVV10 too. Last, one in PBEsol began from the best structure of a nearby charge. That stage, with its finds carried to nearby charges, lowered the first supercell's own state by 0.06 eV at −1.", "Only the nearest neighbours are listed, so longer bonds may be left out.", "Every value leaves out spin–orbit coupling, which in r²SCAN+rVV10 narrows the host's gap by 0.60 eV (88%).", "The host was relaxed with its symmetry kept. On a coarser k-mesh that both codes took, VASP's gap with the supercell's PAW files differs from our DFT code's in HSE06 by −0.060 eV (−7.1%), and in DD-RSH-CAM by −0.023 eV (−3.4%). The conduction-band bottom is set by our DFT code's gap, so depths below it from VASP's cells would change by as much against VASP's own.", "DD-RSH-CAM's share of exact exchange comes from the electronic permittivity in r²SCAN, and wasn't made self-consistent. Fitted to the screening in the random-phase approximation on r²SCAN's bands, its inverse range is 1.16 Å⁻¹.", "Spin–orbit coupling closes the host's gap in r²SCAN, or nearly does, and may invert its bands, so that gap's change may understate how far the edges move.", "The search can still miss a lower structure. In 91 settled defects of a random sample, twelve further random starting structures at each charge that they held lowered the least energy at some Fermi level by over 0.1 eV in 11, in r²SCAN's first supercell. The median of those falls was 0.4 eV (17% of the gap), and the largest 1.9 eV. Counting unstable charges too, 27 of 424 states fell by over 0.1 eV. This record's values include no such further random structures.", "At a charge of −1, the stage with random starts replaced the search's earlier state, for a gain of under 0.5 eV. That earlier state didn't go on to any larger supercell or hybrid, where it could be the lower. ", "To scale any error here, 0.1 eV is 12% of this crystal's gap in HSE06. The tests and other runs of ours that the methods' notes cite mostly used earlier builds of the programs."], "on r²SCAN+rVV10": ["Aligned by the mean electrostatic potential, HSE06's valence-band top lies 0.18 eV below r²SCAN+rVV10's, and its conduction-band bottom level with r²SCAN+rVV10's, whose gap is 0.66 eV with the supercell's settings. Unless it is said below, a deep level stays put while those edges move, so its depth changes by that edge's shift.", "With r²SCAN+rVV10, VASP also relaxed the states that are stable or nearly so in a larger supercell, of 95 atoms whose images lie 15.2 Å apart, and corrected them likewise. That changed their energies by −0.15 eV at −1. In that cell they and the perfect crystal were last relaxed with four k-points in place of one, which by itself changed their energies by up to 0.12 eV. The results include those changes, while the structures are the first cell's. Any other charge takes the change of the nearest one that was repeated. Counting from the valence-band top, the first cell alone gave (0/−1) shallow, under 0.01 eV from the valence-band top by a hydrogen-like model. A still larger cell might move the formation energy by up to as much again, either way.", "The level (0/−1) is shallow: no deeper state of its hole was found by a search that began in PBEsol, and a hydrogen-like model with a calculated band mass of 0.22 free-electron masses binds it by under 0.01 eV. No positive state was found to be stable in the gap (though the crossing (+1/−1) lies only 0.19 eV inside the valence band).", "At a charge of −1, it has 3 Te at 2.61 Å, where Bi had 6 Te at 3.06 to 3.26 Å (of which 3 Te are now 4.03 to 4.15 Å away), and lies 1.2 Å off the site.", "At a charge of +1 it or the atoms near it can rearrange, but the best such structure that was found misses being stable by 0.37 eV where it comes nearest: it has 4 Te at 2.62 to 2.70 Å, where Bi had 6 Te at 3.06 to 3.26 Å (of which 2 Te are now 3.84 to 4.02 Å away), and lies 1.0 Å off the site, and one Te atom has moved 1.6 Å towards the defect's site, and two Te have formed a bond of 2.81 Å.", "The chemical potentials rest on energies at 0 K in r²SCAN+rVV10, by our DFT code, of the elements, the host and any competing phases, each relaxed within its symmetry and searched for lower magnetic states in small cells. Those phases were picked from lists of known and predicted crystals by earlier calculations and learned potentials' estimates, so one may have been missed. Unmeasured cells that seem to be only the host with a little of the guest weren't counted."], "on HSE06": ["Our DFT code then relaxed the perfect cell and three of the defect's structures in HSE06, on the same lattice but without dispersion forces. The perfect cell's atoms moved by up to 0.03 Å, which gained 0.03 eV, and the defect's structures were given the same moves beforehand. The valence-band top and the gap of 0.86 eV are HSE06's by our DFT code for the crystal's own cell, whose atoms were relaxed likewise, but on a k-mesh and with its symmetry kept. That widened the gap by 0.02 eV.", "At each structure's end our DFT code searched for a lower electronic state, with the net spin free. The atoms were held in that search, so it can miss a state that is lower only once they have moved. For the states that count it found none more than 0.03 eV lower.", "With r²SCAN+rVV10, VASP also relaxed the states that are stable or nearly so in a larger supercell, of 95 atoms whose images lie 15.2 Å apart, and corrected them likewise. That changed their energies by −0.15 eV at −1. In that cell they and the perfect crystal were last relaxed with four k-points in place of one, which by itself changed their energies by up to 0.12 eV. HSE06 wasn't run in that cell, and its energies at those charges are given the same changes. Any other charge takes the change of the nearest one that was repeated.", "As the Fermi level rises through the gap, the defect's charge goes from 0 to −1. (0/−1) is shallow: no deeper state of its hole was found, and a hydrogen-like model with a calculated band mass of 0.22 free-electron masses binds it by under 0.01 eV. No positive state was found to be stable in the gap (though the crossing (+1/−1) lies only 0.10 eV inside the valence band).", "Counting from the valence-band top, the study from r²SCAN+rVV10's energies, in HSE06's gap of 0.84 eV on r²SCAN's structure, has (0/−1) shallow, under 0.01 eV from the valence-band top by a hydrogen-like model.", "At a charge of −1, it has 3 Te at 2.62 Å, where Bi had 6 Te at 3.05 to 3.25 Å (of which 3 Te are now 4.05 to 4.16 Å away), and lies 1.2 Å off the site.", "At a charge of +1 it can rearrange, but the best such structure that was found misses being stable by 0.20 eV where it comes nearest: it has 4 Te at 2.63 to 2.71 Å, where Bi had 6 Te at 3.05 to 3.25 Å (of which 2 Te are now 3.85 to 4.03 Å away), and lies 1.0 Å off the site, and one Te atom has moved 1.6 Å towards the defect's site, and two Te have formed a bond of 2.77 Å.", "In HSE06 some of the charge is in a band at a charge of 0, so that state is left out.", "The defect's own relaxation in HSE06 gained 0.03 eV at +1 and 0.01 eV at −1.", "These further numbers aren't settled. A state at a charge of 0 isn't counted, since some of the charge is in a band. If it is counted, then by HSE06's own states, at +1, 0 and −1, (0/−1) lies 0.26 eV inside the valence band. The energy of so spread a hole depends on the cell. At its one k-point, the perfect crystal's highest filled level lies 0.29 eV below the valence-band top, and the hole gains up to 0.07 eV by exchange with itself.", "A shallow level's depth isn't the hybrid's own, since the model takes the mass and permittivity that the study in r²SCAN used."], "on DD-RSH-CAM": ["Our DFT code then relaxed the perfect cell and three of the defect's structures in DD-RSH-CAM, on the same lattice but without dispersion forces. The perfect cell's atoms hardly moved. The valence-band top and the gap of 0.70 eV are DD-RSH-CAM's by our DFT code for the crystal's own cell, whose atoms were relaxed likewise, but on a k-mesh and with its symmetry kept. That hardly changed the gap. DD-RSH-CAM's share of exact exchange falls from 100% at short range to 4% at long range, which is the inverse of the crystal's electronic permittivity, and is half way between at 0.4 Å.", "At each structure's end our DFT code searched for a lower electronic state, with the net spin free. The atoms were held in that search, so it can miss a state that is lower only once they have moved. For the states that count it found none more than 0.03 eV lower.", "With r²SCAN+rVV10, VASP also relaxed the states that are stable or nearly so in a larger supercell, of 95 atoms whose images lie 15.2 Å apart, and corrected them likewise. That changed their energies by −0.15 eV at −1. In that cell they and the perfect crystal were last relaxed with four k-points in place of one, which by itself changed their energies by up to 0.12 eV. DD-RSH-CAM wasn't run in that cell, and its energies at those charges are given the same changes. Any other charge takes the change of the nearest one that was repeated.", "As the Fermi level rises through the gap, the defect's charge goes from 0 to −1. (0/−1) is shallow: no deeper state of its hole was found, and a hydrogen-like model with a calculated band mass of 0.22 free-electron masses binds it by under 0.01 eV. No positive state was found to be stable in the gap (though the crossing (+1/−1) lies only 0.25 eV inside the valence band).", "Counting from the valence-band top, the study from r²SCAN+rVV10's energies, in HSE06's gap of 0.8 eV, has (0/−1) shallow, under 0.01 eV from the valence-band top by a hydrogen-like model.", "At a charge of −1, it has 3 Te at 2.64 Å, where Bi had 6 Te at 3.06 to 3.26 Å (of which 3 Te are now 4.03 to 4.15 Å away), and lies 1.2 Å off the site.", "At a charge of +1 it can rearrange, but the best such structure that was found misses being stable by 0.50 eV where it comes nearest: it has 4 Te at 2.65 to 2.73 Å, where Bi had 6 Te at 3.06 to 3.26 Å (of which 2 Te are now 3.85 to 4.01 Å away), and lies 1.0 Å off the site, and one Te atom has moved 1.6 Å towards the defect's site, and two Te have formed a bond of 2.79 Å.", "In DD-RSH-CAM some of the charge is in a band at a charge of 0, so that state is left out.", "The defect's own relaxation in DD-RSH-CAM gained 0.03 eV at +1 and 0.03 eV at −1.", "These further numbers aren't settled. A state at a charge of 0 isn't counted, since some of the charge is in a band. If it is counted, then by DD-RSH-CAM's own states, at +1, 0 and −1, (0/−1) lies 0.25 eV inside the valence band. The energy of so spread a hole depends on the cell. At its one k-point, the perfect crystal's highest filled level lies 0.32 eV below the valence-band top, and the hole gains up to 0.07 eV by exchange with itself.", "A shallow level's depth isn't the hybrid's own, since the model takes the mass and permittivity that the study in r²SCAN used."]}, "run_times": ["HSE06 single point, with a search for lower states, in our DFT code (50 atoms): 705 s on 8 vCPUs (Intel Xeon).", "HSE06 relaxation, with a search for lower states, in our DFT code, 4 runs (50 atoms): 351 to 1,632 s each on 8 vCPUs (Intel Xeon).", "HSE06 band edges of the host in our DFT code, 2 runs (5 atoms): 8 to 13 s each on 16 vCPUs (AMD EPYC, Intel Xeon).", "HSE06 relaxation of the host's own cell in our DFT code (5 atoms): 56 s on 8 vCPUs (Intel Xeon).", "DD-RSH-CAM single point, with a search for lower states, in our DFT code (50 atoms): 543 s on 8 vCPUs (Intel Xeon).", "DD-RSH-CAM relaxation, with a search for lower states, in our DFT code, 4 runs (50 atoms): 245 to 1,158 s each on 8 vCPUs (AMD EPYC, Intel Xeon).", "DD-RSH-CAM band edges of the host in our DFT code (5 atoms): 8 s on 16 vCPUs (AMD EPYC).", "DD-RSH-CAM relaxation of the host's own cell in our DFT code (5 atoms): 15 s on 8 vCPUs (AMD EPYC).", "HSE06 single point of a reference in our DFT code, 2 runs (2 atoms): 15 to 16 s each on 8 vCPUs (AMD EPYC).", "r²SCAN+rVV10 single point, with a search for lower states, in our DFT code, 2 runs (50 atoms): 66 to 186 s each on 8 vCPUs (AMD EPYC, Intel Xeon).", "r²SCAN+rVV10 single point of a reference in our DFT code, 2 runs (2 atoms): 6 to 13 s each on 8 vCPUs (AMD EPYC, Intel Xeon)."]}